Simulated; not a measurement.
{"formula": "RuP2", "space_group": "Pnnm", "property": "relaxed structure and ground state", "method": {"name": "PBE", "program": "VASP 6.6.1", "in_general": "The crystal is relaxed with density functional theory in VASP, a plane-wave PAW code, using PBE, a GGA functional, with spin. DFT starts from a learned potential's guess (PET-MAD or PET-OMat) where that lies near the starting structure, and from the starting structure too where the guess goes far. A few collinear magnetic orders are tried wherever a moment survives, and the relaxation keeps the starting symmetry unless such an order lowers it. All this is at 0 K, for perfectly ordered crystals, without zero-point energy, spin–orbit coupling, a Hubbard U or long-range dispersion forces. VASP gives the energies, forces and stresses, and our own optimiser moves the atoms and the cell, with the stress corrected for the finite cutoff."}, "values": {"volume_Å3_per_atom": 14.71, "density_g_per_cm3": 6.13, "formation_energy_eV_per_atom": -0.633, "band_gap_eV": 0.49, "least_direct_gap_eV": 0.95, "magnetic_order": "none"}, "structure": {"cell": {"a": 5.141, "b": 5.921, "c": 2.9}, "sites": [["Ru", "2a", 0, 0, 0], ["P", "4g", 0.1622, 0.3726, 0]], "relaxed_in": "PBE", "starting_structure": "a measured one from the Crystallography Open Database", "before_relaxation": {"space_group": "Pnnm", "cell": {"a": 5.117, "b": 5.892, "c": 2.871}, "sites": [["Ru", "2a", 0, 0, 0], ["P", "4g", 0.1617, 0.3727, 0]]}}, "measured": ["Measured at an unlisted temperature: a = 5.117 Å, b = 5.892 Å and c = 2.871 Å (Acta Chemica Scandinavica A 31, 253, 1977; COD 9009913). The relaxed volume is 2.0% larger. In the measured cell, the relaxed fractional coordinates put every atom within 0.01 Å of its measured place."], "notes_on_the_results": {"notes": ["Relaxed RuP₂: space group Pnnm, 6 atoms in the primitive cell, 14.71 Å³ per atom, 6.13 g/cm³", "Neighbours: Ru has 6 P (2 at 2.36 and 4 at 2.38 Å) and 2 Ru at 2.90 Å [RuP₆ octahedron, angles 75 to 105°]. P has 1 P at 2.25 Å and 3 Ru (1 at 2.36 and 2 at 2.38 Å).", "Formation energy: −0.633 eV per atom, from hcp Ru (space group P6_3/mmc) and black P (space group Cmce; measured enthalpies start from red P or else from white P, which lies higher).", "Magnetism: no moments survive from a start with parallel spins.", "Band gap (PBE): 0.49 eV, indirect, from a point near k = (0.5, 0.5, 0.14) to a point near k = (0, 0, 0.22). The least direct gap is 0.95 eV, at a point near k = (0, 0.26, 0.24). Here k is in the reciprocal axes of the conventional cell."]}, "run_times": {"this_calculation": ["VASP, PBE single point, 3 runs (6 atoms): from 12 s (224 k-points) to 15 s (256 k-points) on 16 vCPUs, summing to 41 s.", "The learned potential PET-OMat, finite-difference Hessian to precondition DFT's relaxation (6 atoms): 11 s on 4 vCPUs (AMD EPYC).", "VASP, PBE relaxation (6 atoms, 108 k-points, 3 steps): 44 s on 16 vCPUs (AMD EPYC).", "VASP, PBE single point with band energies (6 atoms, 224 k-points, bands at 309 k-points): 44 s on 16 vCPUs (Intel Xeon).", "Together these used 35 vCPU-minutes."]}}